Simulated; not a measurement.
{"formula": "Sc4RhAgAu2", "space_group": "R-3m", "property": "relaxed structure and formation energy", "method": {"name": "r²SCAN", "program": "our DFT code", "known_error": "On alloys and other crystals with few anions or none in our tests, it missed measured formation enthalpies by 0.05 eV per atom and volumes by 1.5% on average. Its competing phases and elements may have used any of our builds. Put on one zero, their energies agreed within 0.13 meV per atom in nine of ten, but about one magnetic run in fifty ended in another state."}, "notes": ["A learned potential took the relaxation's first steps, and DFT finished it. No distortion of lower symmetry was looked for, except any that an order of spins or orbitals brings, so the crystal may be unstable against one.", "The values with spin–orbit coupling rest on a further run, with no atom moved. All the others leave it out. In our tests on six compounds, our DFT code and VASP differed by 0.01 eV per atom on average in the coupling's effect on the formation energy.", "The hull is built from a list of measured and predicted phases of these elements, in the same method. Most of those were relaxed by a learned potential and then loosely by DFT, which in a few left the potential's cell as it was.", "In our tests the cohesive energies of 22 transition metals missed by 0.4 eV per atom on average, and a compound carries its elements' errors in proportion.", "The states at the Fermi level are averaged over about 0.1 eV.", "A label such as Sc1 counts that element's sites, in the structure's order.", "The formation energy is relative to hcp Sc (ferromagnetic in r²SCAN, unlike the real metal; the moments lower that metal by about 40 meV per Sc atom), fcc Rh, fcc Ag and fcc Au.", "Our list of phases has no other structure of this formula, so none was compared."], "values": {"formation_energy_eV_per_atom": -0.748, "energy_above_hull_meV_per_atom": 32, "cohesive_energy_eV_per_atom": 4.66, "band_gap_eV": 0.0, "states_at_fermi_level_per_eV_per_atom": 0.7, "unenhanced_sommerfeld_coefficient_mJ_per_K2_per_mol_of_atoms": 1.66, "density_g_per_cm3": 8.67, "volume_Å3_per_atom": 18.79, "magnetic_order": "none", "formation_energy_with_spin_orbit_eV_per_atom": -0.771, "band_gap_with_spin_orbit_eV": 0.0, "states_at_fermi_level_with_spin_orbit_per_eV_per_atom": 0.7, "dimensions_of_bonding": 3, "is_polar": false, "nearest_neighbours_Å": {"Sc–Rh": 2.77, "Sc–Au": 2.84, "Sc–Ag": 2.95}, "neighbours": {"Sc1": "1 Rh at 2.77 Å, 4 Au (3 at 2.84 and 1 at 2.94 Å), 3 Ag at 2.95 Å and 6 Sc (3 at 3.34 and 3 at 3.50 Å)", "Sc2": "3 Rh at 2.87 Å, 4 Au (1 at 2.88 and 3 at 2.97 Å), 1 Ag at 3.00 Å and 6 Sc (3 at 3.23 and 3 at 3.34 Å)", "Rh": "8 Sc (2 at 2.77 and 6 at 2.87 Å) [cube]", "Ag": "8 Sc (6 at 2.95 and 2 at 3.00 Å) and 6 Au at 3.30 Å", "Au": "8 Sc at 2.84 to 2.97 Å and 3 Ag at 3.30 Å"}, "shortest_distances_of_other_pairs_Å": {"Rh–Au": 3.4}, "lowest_mixture_of_other_formulas": [{"formula": "ScAu", "space_group": "Cmcm", "share_of_atoms": 0.375, "formation_energy_eV_per_atom": -0.86, "structure_is_by_analogy": true}, {"formula": "ScRh", "space_group": "Pm-3m", "share_of_atoms": 0.25, "formation_energy_eV_per_atom": -1.075, "structure_is_from": "the Materials Project"}, {"formula": "ScAg2", "space_group": "I4/mmm", "share_of_atoms": 0.188, "formation_energy_eV_per_atom": -0.292, "structure_is_from": "the Materials Project"}, {"formula": "Sc2Au", "space_group": "Pnma", "share_of_atoms": 0.188, "formation_energy_eV_per_atom": -0.715, "structure_is_from": "the Materials Project"}], "energy_above_that_mixture_meV_per_atom": 32}, "structure": {"cell": {"a": 4.739, "c": 23.184}, "sites": [["Sc", "6c", 0, 0, 0.1196], ["Sc", "6c", 0, 0, 0.3705], ["Rh", "3a", 0, 0, 0], ["Ag", "3b", 0, 0, 0.5], ["Au", "6c", 0, 0, 0.2462]], "relaxed_in": "r²SCAN", "before_relaxation": {"source": "a calculated one from the Alexandria database", "space_group": "R-3m", "cell": {"a": 4.764, "c": 23.359}, "sites": [["Sc", "6c", 0, 0, 0.1192], ["Sc", "6c", 0, 0, 0.3701], ["Rh", "3a", 0, 0, 0], ["Ag", "3b", 0, 0, 0.5], ["Au", "6c", 0, 0, 0.2455]]}}, "notes_on_the_results": {"notes": ["The ScAu in the mixture lies 5 meV per atom below a measured form, which is in space group Pm-3m (COD 1510291).", "No lower state came from starting with parallel or opposed spins."]}, "run_times": {"relaxation_and_ground_state": ["The learned potential PET-MAD, first guess at the structure, which DFT may not use (8 atoms): 10 s on 4 vCPUs (AMD EPYC).", "Our DFT code, r²SCAN single point, 17 runs: from 8 s (8 atoms, 256 k-points, light settings) to 31 s (16 atoms, 128 k-points, spin-polarised, light settings) on 4 vCPUs (AMD EPYC), summing to 5.3 min.", "Our DFT code, r²SCAN relaxation (8 atoms, 256 k-points, 5 steps): 19 s on 4 vCPUs (AMD EPYC).", "Our DFT code, r²SCAN single point with band energies (8 atoms, 338 k-points, bands at 154 k-points): 7 s on 16 vCPUs (AMD EPYC).", "Our DFT code, r²SCAN single point with density of states (8 atoms, 108 k-points, 864-point k-mesh for the density of states): 12 s on 4 vCPUs (AMD EPYC).", "Our DFT code, r²SCAN+SOC single point with density of states (8 atoms, 108 k-points, 864-point k-mesh for the density of states): 17 s on 16 vCPUs (AMD EPYC).", "Together these used 30 vCPU-minutes."]}}